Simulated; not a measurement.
{"formula": "CaS", "space_group": "Fm-3m", "property": "an insulator's onset of absorption, refractive index and limiting solar efficiency", "method": {"name": "an absorption spectrum, starting from the crystal as relaxed in r²SCAN", "program": "dft", "settings": {"gap": "own", "wavelength": 589, "thickness": 500}, "run_in": "r²SCAN", "by_quantity": ["optical gap: r²SCAN with independent particles and r²SCAN's gap, where absorption reaches 1 per μm; by direct transitions alone, 0.83 eV above the indirect gap", "birefringence: r²SCAN with independent particles and r²SCAN's gap, at 589 nm; in size", "birefringence: r²SCAN with independent particles and r²SCAN's gap, at long wavelengths; in size", "electronic permittivity: r²SCAN with independent particles and r²SCAN's gap", "refractive index: r²SCAN with independent particles and r²SCAN's gap, at 589 nm", "refractive index: r²SCAN with independent particles and r²SCAN's gap, at long wavelengths"], "in_general": "Direct transitions are summed as independent particles, usually on r²SCAN's bands, and all are moved by one shift, to the chosen method's least direct gap. Excitons, local fields, phonons and spin–orbit coupling are left out. Abbe numbers are typically a quarter too high, and absorption near the edge is often only half the measured. The DFT code gives the shifted dielectric function and the gap's transitions, from few k-points, since it interpolates by k·p theory. Our own scripts work out the absorption, indices, Kane energy and a film's limiting efficiency under NREL's ASTM G173 spectrum."}, "structure": {"cell": {"a": 5.696}, "sites": [["Ca", "4a", 0, 0, 0], ["S", "4b", 0.5, 0.5, 0.5]], "relaxed_in": "r²SCAN", "starting_structure": "a measured one from the Crystallography Open Database"}, "values": {"photon_energy_at_which_absorption_reaches_1_per_μm_in_eV": "3.63 (by direct transitions alone, 0.83 eV above the indirect gap)", "height_of_the_onset_of_absorption_above_the_band_gap_in_eV": 0.83, "Kane_energy_of_the_transition_across_the_least_direct_gap_in_eV": 4.82, "spread_of_the_onset_of_absorption_between_polarisations_in_eV": 0, "absorption_coefficient_at_589_nm_in_per_μm": 0, "limiting_solar_efficiency_of_a_film_500_nm_thick_in_%": 0.6, "refractive_index_at_589_nm": 2.31, "refractive_index_at_589_nm_if_that_lies_below_the_direct_gap": 2.31, "long-wave_refractive_index_by_independent_particles": 2.2, "electronic_permittivity_by_independent_particles": 4.85, "birefringence_at_589_nm": 0, "birefringence_at_589_nm_if_that_lies_below_the_direct_gap": 0, "long-wave_birefringence_by_independent_particles": 0, "Abbe_number": 14.5}, "notes_on_the_results": {"notes": ["Optical spectrum by independent particles, in the DFT code with r²SCAN, without excitons, local fields, phonons or spin–orbit coupling. The least direct gap is the same as in r²SCAN, 3.63 eV. The band gap in r²SCAN is 2.80 eV, and without phonons nothing is absorbed between the two.", "The transition across r²SCAN's least direct gap, at X, is allowed: its Kane energy 2|p|²/m is 4.82 eV, as a mean over polarisations. That is summed over the 2 transitions within about 0.03 eV of the lowest.", "Averaged over polarisations, absorption reaches 1 per μm (10⁴ cm⁻¹) at 3.63 eV, which is 0.83 eV above the band gap of 2.80 eV, and 10 per μm at 3.74 eV. At 589 nm (2.10 eV) there is none.", "Up to 11 eV, the mean ε₂ has a peak of 7.4 at 6.8 eV.", "With the ions held, the mean permittivity is 4.85 in the static limit, for a long-wave index of 2.20. At 589 nm the refractive index is 2.31. The index rises by 0.0906 from 656 to 486 nm, for an Abbe number of 14.5.", "Sunlight (AM1.5G) offers 3.1 mA/cm² above the band gap of 2.80 eV, of which a film 500 nm thick on a mirror, with no reflection at its front, absorbs 0.3 by direct transitions. With only the radiative loss of a perfect absorber with that gap, the film's efficiency would be 0.6%."]}, "run_times": {"this_calculation": ["r²SCAN single point with independent-particle optics, 2 runs (2 atoms, 7×7×7 k-mesh): 3 s (15 empty bands) and 3 s (1 k-point for the optics, 11 empty bands) on 4 vCPUs."]}}